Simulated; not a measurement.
{"formula": "CaIrGa2Al2", "space_group": "Pmma", "property": "Bader charges", "method": {"name": "r²SCAN, with Bader's analysis of the density", "program": "our DFT code", "known_error": "In our tests on over 100 crystals, our DFT code's and VASP's mean charges of an element differed by 0.01 e in the median, and by about 0.3 e at most, in perchlorates, where our DFT code's match a calculation with all the electrons."}, "notes": ["Sites are numbered by element in the order of the structure's list, and are given only where an element's atoms differ by 0.05 e or more.", "A Bader charge is not an oxidation state: in a salt it's usually smaller, and in an alloy it also counts how the atoms share the space.", "Our own script averages the atoms' charges, and gives any maximum of the density on a bond between two like atoms of a non-metal or metalloid to those atoms.", "Electrons between the atoms, as in an electride, count as an atom's unless the density has a maximum there.", "The values leave out spin–orbit coupling."], "structure": {"cell": {"a": 7.944, "b": 4.015, "c": 6.891}, "sites": [["Ca", "2e", 0.25, 0, 0.3907], ["Ir", "2e", 0.25, 0, 0.8142], ["Ga", "4j", 0.0533, 0.5, 0.6969], ["Al", "2a", 0, 0, 0], ["Al", "2f", 0.25, 0.5, 0.0435]], "relaxed_in": "r²SCAN", "starting_structure": "a calculated one from the Open Quantum Materials Database"}, "values": {"mean_charges_e": {"Ca": 1.36, "Ir": -3.62, "Ga": -0.28, "Al": 1.41}, "charges_of_unlike_sites_e": {"Al1": 1.77, "Al2": 1.04}, "mean_basin_volumes_Å3": {"Ca": 13.9, "Ir": 32.8, "Ga": 21.3, "Al": 10.3}}, "ground_state": {"method": "r²SCAN", "program": "our DFT code", "energy_above_hull_meV_per_atom": 113, "magnetic_order": "none"}, "run_times": {"this_property": ["Our DFT code, r²SCAN single point with Bader charges (12 atoms, 400 k-points): 52 s on 4 vCPUs (AMD EPYC)."]}}